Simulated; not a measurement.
{"material": "amorphous Zr₀.₉Ti₀.₁O₂ on Ge₇Sn", "family": "amorphous insulators on silicon, germanium and other cubic channels", "design": {"channel": "Ge7Sn", "host": "Zr", "guest": "Ti", "share": 0.1, "nitrogen": 0}, "what": "one periodic stack of amorphous Zr₀.₉Ti₀.₁O₂ and Ge₇Sn(001), with two interfaces", "formula": "Sn12Ti4Zr38Ge76O100", "method": "A stack is periodic, with two abrupt interfaces on Ge₇Sn(001), and has no native oxide, interlayer, hydrogen or fixed charge. The insulator has just enough extra anions to take the electrons of the faces' cut bonds. The channel is an unstrained, ordered cell of eight atoms, and not a random alloy. The insulator was melted and quenched between the faces by the learned potential PET-MAD, with every mass set to 25 u, under restraints that keep the channel whole, its back bonds free of anions, the anions apart and the film unpolarised. Then r²SCAN relaxed it for up to about eight steps at one k-point, with the channel's inner planes held, and lined up the two sides by the potentials at their atoms. The insulator's edges are medians over 6 cells of the glass alone, which PET-MAD quenched and r²SCAN relaxed. They are from PBE0 with 1/ε∞ of exact exchange, in one snapshot of PET-MAD's zero-point and 300 K vibrations. The channel's edges are HSE06's at r²SCAN's lattice, with the valence edge raised as spin–orbit coupling raises r²SCAN's. The code is our DFT code, but for the channel's lattice and spin–orbit shift and the glass's ε∞, which are VASP's.", "check_against_measurements": {"summary": "This method failed its check, against internal photoemission from one group on 12 channels and photoemission from seven groups on silicon. Between channels, a change in the insulator's conduction edge over the channel's valence edge was 0.68 eV off (root mean square), where 0.5 was allowed and predicting no change gives 0.70. A change of insulator was 0.69 eV off for electrons, against 0.64, and 0.87 for holes, against 0.92. Without silica, both were about twice as far off as predicting no change. Against internal photoemission, the conduction edges of insulators other than silica lay 0.5 eV too low on silicon, on average, and 0.5 eV too high on germanium. Barriers for holes were 0.7 eV too high on average, and Al₂O₃'s and HfO₂'s on silicon 0.9 to 2.3 eV too high. Nine of the alloy channels weren't compared, SiGe among them. The channel's gap, which the barrier for electrons subtracts, is unchecked, as are the density, the permittivity and the bonds.", "properties": {}}, "caveats": ["The potential feels no long-range field, and it sets where the ions near the interface end up, and so the interface's dipole. Melting eight pairs again in r²SCAN moved their mean barriers by up to 0.7 eV, and the standard errors leave that out.", "A stack has a gap if r²SCAN gives it over 0.3 eV at its one k-point. The others are averaged in, and the mean is unsound if they are the majority.", "By our own rule, a cell is partly crystallised if its cations' strongest Bragg peak is over half a perfect crystal's. Glassy ones have 0.15 to 0.4 of it, and some lie between.", "The hybrid's gaps of these glasses can miss those of real films by about 2 eV either way. Silica's is 9.9 eV against a measured 8.9 (Afanas'ev and Stesmans, 2000)."], "caution": "Some of these results are doubtful; see the notes after them.", "this_stack": {"electron_barrier_ev": 2.649, "hole_barrier_ev": 2.857, "r2scan_gap_at_one_k_point_ev": 0.567}, "mean_of_all_stacks": {"electron_barrier_ev": 2.5, "hole_barrier_ev": 3.007, "percent_with_a_gap": 90.0}, "partly_crystallised": false, "strongest_bragg_peak_of_the_cations": 0.215, "mean_atom_of_the_channel_faces": {"bonds_to_insulator_anions": 2.062, "bonds_to_insulator_cations": 0.0, "bonds_along_the_face": 0.0, "share_with_under_four_bonds": 0.0}, "largest_force_left_ev_angstrom": 0.184, "quench_ps": 13.8, "structure_from_learned_potential": {"lattice_angstrom": [[11.592, 0.0, 0.0], [0.0, 11.592, 0.0], [0.0, 0.0, 31.52]], "sites_fractional": [["Ge", 0.0224, 0.0181, 0.4617], ["Ge", 0.2156, 0.2352, 0.4594], ["Ge", 0.0262, 0.5149, 0.4709], ["Ge", 0.218, 0.7421, 0.4696], ["Ge", 0.5486, 0.0094, 0.4661], ["Ge", 0.721, 0.245, 0.4624], ["Ge", 0.52, 0.5273, 0.4592], ["Ge", 0.7214, 0.7358, 0.4693], ["Ge", 0.1161, 0.3807, 0.4154], ["Sn", 0.3808, 0.1153, 0.4226], ["Ge", 0.123, 0.8747, 0.4165], ["Sn", 0.3692, 0.6442, 0.417], ["Ge", 0.6207, 0.3813, 0.4148], ["Sn", 0.8721, 0.1316, 0.4166], ["Ge", 0.6361, 0.8737, 0.4146], ["Sn", 0.8761, 0.6267, 0.4227], ["Ge", 0.002, 0.2561, 0.3679], ["Ge", 0.25, 0.9954, 0.3703], ["Ge", 0.0002, 0.7526, 0.3702], ["Ge", 0.2477, 0.4998, 0.37], ["Ge", 0.499, 0.2516, 0.3704], ["Ge", 0.7513, 0.9975, 0.3678], ["Ge", 0.506, 0.7599, 0.3681], ["Ge", 0.751, 0.4989, 0.3702], ["Ge", 0.125, 0.125, 0.3233], ["Ge", 0.375, 0.375, 0.3233], ["Ge", 0.125, 0.625, 0.3233], ["Ge", 0.375, 0.875, 0.3233], ["Ge", 0.625, 0.125, 0.3233], ["Ge", 0.875, 0.375, 0.3233], ["Ge", 0.625, 0.625, 0.3233], ["Ge", 0.875, 0.875, 0.3233], ["Ge", 0.0041, 0.9959, 0.2789], ["Ge", 0.2459, 0.2541, 0.2789], ["Ge", 0.0041, 0.4959, 0.2789], ["Ge", 0.2459, 0.7541, 0.2789], ["Ge", 0.5041, 0.9959, 0.2789], ["Ge", 0.7459, 0.2541, 0.2789], ["Ge", 0.5041, 0.4959, 0.2789], ["Ge", 0.7459, 0.7541, 0.2789], ["Ge", 0.125, 0.375, 0.2314], ["Sn", 0.375, 0.125, 0.2314], ["Ge", 0.125, 0.875, 0.2314], ["Sn", 0.375, 0.625, 0.2314], ["Ge", 0.625, 0.375, 0.2314], ["Sn", 0.875, 0.125, 0.2314], ["Ge", 0.625, 0.875, 0.2314], ["Sn", 0.875, 0.625, 0.2314], ["Ge", 0.0041, 0.2541, 0.1839], ["Ge", 0.2459, 0.9959, 0.1839], ["Ge", 0.0041, 0.7541, 0.1839], ["Ge", 0.2459, 0.4959, 0.1839], ["Ge", 0.5041, 0.2541, 0.1839], ["Ge", 0.7459, 0.9959, 0.1839], ["Ge", 0.5041, 0.7541, 0.1839], ["Ge", 0.7459, 0.4959, 0.1839], ["Ge", 0.125, 0.125, 0.1394], ["Ge", 0.375, 0.375, 0.1394], ["Ge", 0.125, 0.625, 0.1394], ["Ge", 0.375, 0.875, 0.1394], ["Ge", 0.625, 0.125, 0.1394], ["Ge", 0.875, 0.375, 0.1394], ["Ge", 0.625, 0.625, 0.1394], ["Ge", 0.875, 0.875, 0.1394], ["Ge", 0.01, 0.9914, 0.093], ["Ge", 0.2495, 0.2505, 0.0929], ["Ge", 0.0059, 0.4915, 0.094], ["Ge", 0.2504, 0.7553, 0.0936], ["Ge", 0.5033, 0.9991, 0.0926], ["Ge", 0.7524, 0.2468, 0.0943], ["Ge", 0.5074, 0.4977, 0.092], ["Ge", 0.7474, 0.7551, 0.0924], ["Ge", 0.1188, 0.3591, 0.0451], ["Sn", 0.385, 0.135, 0.0417], ["Ge", 0.1393, 0.8802, 0.0446], ["Sn", 0.3772, 0.6315, 0.0428], ["Ge", 0.6384, 0.3712, 0.0469], ["Sn", 0.8926, 0.1274, 0.044], ["Ge", 0.6309, 0.887, 0.0449], ["Sn", 0.8791, 0.6206, 0.0455], ["Ge", 0.0194, 0.2274, 0.9824], ["Ge", 0.2453, 0.0168, 0.9924], ["Ge", 0.0315, 0.7367, 0.0018], ["Ge", 0.2314, 0.4988, 0.0012], ["Ge", 0.4905, 0.2983, 0.9954], ["Ge", 0.7275, 0.0396, 0.9982], ["Ge", 0.5365, 0.7434, 0.9979], ["Ge", 0.8054, 0.4394, 0.0016], ["O", 0.6312, 0.6206, 0.9947], ["O", 0.324, 0.8122, 0.8651], ["O", 0.7998, 0.9059, 0.585], ["O", 0.3873, 0.413, 0.9844], ["O", 0.1519, 0.604, 0.4812], ["O", 0.6492, 0.1592, 0.9779], ["O", 0.8664, 0.5644, 0.7093], ["O", 0.2677, 0.2584, 0.9029], ["O", 0.0942, 0.6448, 0.726], ["O", 0.9978, 0.2912, 0.6832], ["O", 0.5444, 0.767, 0.9409], ["Zr", 0.8757, 0.1862, 0.7085], ["Zr", 0.4677, 0.6314, 0.6344], ["O", 0.9564, 0.4925, 0.7805], ["O", 0.2465, 0.0203, 0.8702], ["Zr", 0.7726, 0.0294, 0.632], ["O", 0.5011, 0.2886, 0.937], ["Zr", 0.2887, 0.599, 0.8232], ["O", 0.1894, 0.5442, 0.5686], ["O", 0.9745, 0.7112, 0.5524], ["O", 0.8269, 0.8935, 0.8707], ["O", 0.6528, 0.4976, 0.7773], ["O", 0.4418, 0.4684, 0.5017], ["O", 0.2065, 0.4494, 0.9481], ["O", 0.8051, 0.2673, 0.7655], ["Zr", 0.6434, 0.596, 0.9303], ["O", 0.2959, 0.8628, 0.7313], ["Zr", 0.2349, 0.1967, 0.6779], ["O", 0.1127, 0.2207, 0.8279], ["O", 0.2415, 0.3047, 0.5096], ["O", 0.5561, 0.8807, 0.8585], ["O", 0.2404, 0.8074, 0.5192], ["Zr", 0.147, 0.1505, 0.8915], ["Zr", 0.567, 0.4702, 0.8435], ["O", 0.6928, 0.0614, 0.8662], ["O", 0.7939, 0.3593, 0.6943], ["O", 0.0962, 0.9624, 0.8016], ["O", 0.2787, 0.5452, 0.8826], ["O", 0.1906, 0.731, 0.8022], ["O", 0.0919, 0.4553, 0.6335], ["Zr", 0.0301, 0.6615, 0.7868], ["Zr", 0.9266, 0.7612, 0.9017], ["O", 0.5053, 0.5233, 0.9024], ["O", 0.5324, 0.9446, 0.6972], ["O", 0.9833, 0.7819, 0.8353], ["O", 0.4652, 0.1101, 0.8663], ["O", 0.1958, 0.2667, 0.7389], ["O", 0.9311, 0.5835, 0.9102], ["O", 0.7454, 0.9424, 0.7836], ["Zr", 0.6827, 0.8957, 0.7228], ["O", 0.8912, 0.0942, 0.8331], ["Zr", 0.6656, 0.8815, 0.9071], ["Zr", 0.6236, 0.8535, 0.5645], ["O", 0.1182, 0.1286, 0.4825], ["O", 0.1087, 0.7387, 0.8994], ["O", 0.1584, 0.1421, 0.6249], ["Zr", 0.3593, 0.4022, 0.9148], ["O", 0.5794, 0.7112, 0.5959], ["O", 0.7803, 0.1757, 0.5998], ["Ti", 0.9315, 0.8611, 0.5532], ["O", 0.6243, 0.1372, 0.4809], ["O", 0.9551, 0.6265, 0.6379], ["Zr", 0.8026, 0.4419, 0.752], ["Zr", 0.8565, 0.404, 0.9024], ["O", 0.1619, 0.0595, 0.7071], ["O", 0.7517, 0.7944, 0.5193], ["O", 0.3755, 0.0892, 0.6776], ["Zr", 0.3984, 0.9497, 0.8938], ["Zr", 0.1102, 0.5621, 0.9102], ["O", 0.2579, 0.93, 0.6228], ["O", 0.9157, 0.3581, 0.9707], ["O", 0.7754, 0.2336, 0.899], ["O", 0.0428, 0.9231, 0.5875], ["O", 0.4059, 0.7778, 0.6615], ["Zr", 0.9267, 0.4452, 0.6627], ["Zr", 0.176, 0.1946, 0.5615], ["O", 0.7179, 0.5047, 0.8745], ["Zr", 0.3948, 0.9947, 0.738], ["O", 0.5325, 0.5573, 0.6854], ["O", 0.956, 0.8087, 0.9612], ["Ti", 0.2785, 0.9083, 0.5638], ["O", 0.4145, 0.3689, 0.8508], ["O", 0.1178, 0.6224, 0.9783], ["Zr", 0.0492, 0.395, 0.8262], ["Zr", 0.4371, 0.9391, 0.6408], ["O", 0.2686, 0.0542, 0.5465], ["Zr", 0.7608, 0.2142, 0.8253], ["O", 0.9847, 0.4684, 0.5222], ["O", 0.039, 0.3967, 0.8899], ["O", 0.2945, 0.3715, 0.6754], ["O", 0.7781, 0.9879, 0.9461], ["O", 0.3998, 0.504, 0.596], ["O", 0.6168, 0.6276, 0.4829], ["Zr", 0.8794, 0.0619, 0.8968], ["Zr", 0.9195, 0.9268, 0.8056], ["O", 0.032, 0.9777, 0.8877], ["Zr", 0.6038, 0.1602, 0.913], ["O", 0.6019, 0.1351, 0.7934], ["O", 0.6028, 0.9705, 0.6153], ["O", 0.2776, 0.6059, 0.654], ["O", 0.3137, 0.9455, 0.9502], ["Zr", 0.1321, 0.1165, 0.7712], ["O", 0.6132, 0.2996, 0.8435], ["O", 0.6242, 0.7388, 0.7394], ["O", 0.7753, 0.3043, 0.5092], ["O", 0.4274, 0.8808, 0.5768], ["O", 0.2671, 0.3273, 0.5889], ["O", 0.9286, 0.7899, 0.7574], ["Zr", 0.3154, 0.448, 0.5431], ["Ti", 0.6124, 0.9845, 0.8157], ["Zr", 0.3019, 0.4114, 0.741], ["O", 0.7368, 0.4566, 0.9512], ["O", 0.9887, 0.1862, 0.9255], ["O", 0.5532, 0.9286, 0.5122], ["O", 0.5469, 0.9996, 0.9311], ["O", 0.0099, 0.2196, 0.5558], ["O", 0.8733, 0.3528, 0.8383], ["O", 0.9371, 0.0574, 0.6574], ["Zr", 0.8601, 0.2892, 0.5634], ["O", 0.8024, 0.8399, 0.681], ["Zr", 0.2397, 0.7215, 0.7023], ["O", 0.8812, 0.4325, 0.5998], ["Zr", 0.0161, 0.5613, 0.5784], ["O", 0.1517, 0.1188, 0.9662], ["O", 0.7489, 0.7251, 0.9123], ["Zr", 0.9373, 0.727, 0.6909], ["Zr", 0.1609, 0.8613, 0.8547], ["Zr", 0.0894, 0.9777, 0.6468], ["O", 0.4385, 0.3446, 0.7643], ["O", 0.4637, 0.5918, 0.8112], ["Zr", 0.5319, 0.6032, 0.7464], ["O", 0.9627, 0.9412, 0.5042], ["O", 0.0883, 0.8187, 0.6758], ["O", 0.0852, 0.5661, 0.8412], ["O", 0.5127, 0.9282, 0.7777], ["Ti", 0.2453, 0.4659, 0.6297], ["O", 0.3342, 0.1115, 0.7811], ["O", 0.7384, 0.0713, 0.6943], ["O", 0.9668, 0.1007, 0.7527], ["O", 0.2148, 0.4543, 0.7945], ["Zr", 0.4532, 0.2218, 0.8156], ["O", 0.3408, 0.5959, 0.7398]]}, "structure_after_r2scan": {"lattice_angstrom": [[11.592, 0.0, 0.0], [0.0, 11.592, 0.0], [0.0, 0.0, 31.52]], "sites_fractional": [["Ge", 0.022, 0.012, 0.4604], ["Ge", 0.2128, 0.229, 0.4596], ["Ge", 0.0322, 0.5102, 0.4699], ["Ge", 0.2228, 0.7334, 0.4674], ["Ge", 0.5476, 0.0026, 0.4642], ["Ge", 0.7202, 0.2368, 0.4625], ["Ge", 0.5207, 0.5235, 0.4605], ["Ge", 0.7204, 0.7327, 0.4672], ["Ge", 0.1182, 0.3747, 0.4151], ["Sn", 0.3798, 0.1134, 0.4231], ["Ge", 0.1232, 0.8692, 0.4165], ["Sn", 0.3745, 0.6375, 0.4162], ["Ge", 0.6213, 0.377, 0.4163], ["Sn", 0.8729, 0.1284, 0.4167], ["Ge", 0.6352, 0.8709, 0.4131], ["Sn", 0.8798, 0.6245, 0.4235], ["Ge", 0.0008, 0.2544, 0.3672], ["Ge", 0.2494, 0.9931, 0.37], ["Ge", 0.999, 0.7515, 0.3692], ["Ge", 0.2471, 0.4978, 0.3693], ["Ge", 0.4988, 0.2507, 0.3703], ["Ge", 0.7509, 0.9964, 0.367], ["Ge", 0.5055, 0.7584, 0.3667], ["Ge", 0.7507, 0.4968, 0.3706], ["Ge", 0.125, 0.125, 0.3233], ["Ge", 0.375, 0.375, 0.3233], ["Ge", 0.125, 0.625, 0.3233], ["Ge", 0.375, 0.875, 0.3233], ["Ge", 0.625, 0.125, 0.3233], ["Ge", 0.875, 0.375, 0.3233], ["Ge", 0.625, 0.625, 0.3233], ["Ge", 0.875, 0.875, 0.3233], ["Ge", 0.0041, 0.9959, 0.2789], ["Ge", 0.2459, 0.2541, 0.2789], ["Ge", 0.0041, 0.4959, 0.2789], ["Ge", 0.2459, 0.7541, 0.2789], ["Ge", 0.5041, 0.9959, 0.2789], ["Ge", 0.7459, 0.2541, 0.2789], ["Ge", 0.5041, 0.4959, 0.2789], ["Ge", 0.7459, 0.7541, 0.2789], ["Ge", 0.125, 0.375, 0.2314], ["Sn", 0.375, 0.125, 0.2314], ["Ge", 0.125, 0.875, 0.2314], ["Sn", 0.375, 0.625, 0.2314], ["Ge", 0.625, 0.375, 0.2314], ["Sn", 0.875, 0.125, 0.2314], ["Ge", 0.625, 0.875, 0.2314], ["Sn", 0.875, 0.625, 0.2314], ["Ge", 0.0041, 0.2541, 0.1839], ["Ge", 0.2459, 0.9959, 0.1839], ["Ge", 0.0041, 0.7541, 0.1839], ["Ge", 0.2459, 0.4959, 0.1839], ["Ge", 0.5041, 0.2541, 0.1839], ["Ge", 0.7459, 0.9959, 0.1839], ["Ge", 0.5041, 0.7541, 0.1839], ["Ge", 0.7459, 0.4959, 0.1839], ["Ge", 0.125, 0.125, 0.1394], ["Ge", 0.375, 0.375, 0.1394], ["Ge", 0.125, 0.625, 0.1394], ["Ge", 0.375, 0.875, 0.1394], ["Ge", 0.625, 0.125, 0.1394], ["Ge", 0.875, 0.375, 0.1394], ["Ge", 0.625, 0.625, 0.1394], ["Ge", 0.875, 0.875, 0.1394], ["Ge", 0.0067, 0.9937, 0.0936], ["Ge", 0.2469, 0.248, 0.0935], ["Ge", 0.0014, 0.4953, 0.0934], ["Ge", 0.2448, 0.7556, 0.0947], ["Ge", 0.5013, 0.0013, 0.0942], ["Ge", 0.7455, 0.2533, 0.0954], ["Ge", 0.501, 0.5042, 0.0925], ["Ge", 0.7432, 0.7579, 0.0924], ["Ge", 0.1182, 0.3616, 0.0467], ["Sn", 0.3813, 0.1291, 0.0424], ["Ge", 0.1293, 0.874, 0.0459], ["Sn", 0.3693, 0.6364, 0.0424], ["Ge", 0.6247, 0.3748, 0.0488], ["Sn", 0.8777, 0.1267, 0.0468], ["Ge", 0.6216, 0.889, 0.0446], ["Sn", 0.8737, 0.6275, 0.0447], ["Ge", 0.9856, 0.2546, 0.9912], ["Ge", 0.2637, 0.9811, 0.9976], ["Ge", 0.0171, 0.7446, 0.999], ["Ge", 0.2539, 0.4734, 0.0052], ["Ge", 0.4984, 0.2797, 0.996], ["Ge", 0.7128, 0.0482, 0.0002], ["Ge", 0.5208, 0.7525, 0.9964], ["Ge", 0.7755, 0.4587, 0.0033], ["O", 0.6166, 0.6306, 0.9925], ["O", 0.3201, 0.7874, 0.8659], ["O", 0.7867, 0.8915, 0.5845], ["O", 0.3852, 0.3984, 0.9865], ["O", 0.1632, 0.5921, 0.4816], ["O", 0.6323, 0.1693, 0.9802], ["O", 0.8571, 0.5597, 0.709], ["O", 0.2637, 0.2578, 0.9055], ["O", 0.0894, 0.6452, 0.727], ["O", 0.9999, 0.2738, 0.6821], ["O", 0.531, 0.7763, 0.9388], ["Zr", 0.8672, 0.1707, 0.7105], ["Zr", 0.4608, 0.6254, 0.6335], ["O", 0.9549, 0.489, 0.7789], ["O", 0.2552, 0.0009, 0.882], ["Zr", 0.7756, 0.0093, 0.6338], ["O", 0.4957, 0.288, 0.9372], ["Zr", 0.2997, 0.6279, 0.8323], ["O", 0.1809, 0.5433, 0.5704], ["O", 0.9677, 0.7037, 0.5509], ["O", 0.8289, 0.9045, 0.8799], ["O", 0.6474, 0.4875, 0.7776], ["O", 0.4382, 0.4703, 0.5035], ["O", 0.2039, 0.4535, 0.9522], ["O", 0.812, 0.2604, 0.7673], ["Zr", 0.6273, 0.6048, 0.9282], ["O", 0.2833, 0.8629, 0.7299], ["Zr", 0.167, 0.2232, 0.6813], ["O", 0.1042, 0.2359, 0.8313], ["O", 0.2364, 0.3013, 0.5096], ["O", 0.5542, 0.8779, 0.8594], ["O", 0.2495, 0.8005, 0.5167], ["Zr", 0.1544, 0.1302, 0.9095], ["Zr", 0.5617, 0.4666, 0.8432], ["O", 0.69, 0.0631, 0.8668], ["O", 0.8009, 0.3476, 0.6958], ["O", 0.0978, 0.9738, 0.8066], ["O", 0.2567, 0.5382, 0.8831], ["O", 0.1805, 0.7369, 0.8061], ["O", 0.0827, 0.4447, 0.6337], ["Zr", 0.0282, 0.6632, 0.7895], ["Zr", 0.9169, 0.7572, 0.9001], ["O", 0.4904, 0.5295, 0.9001], ["O", 0.5186, 0.9376, 0.7011], ["O", 0.9752, 0.8006, 0.8349], ["O", 0.4684, 0.0962, 0.8613], ["O", 0.1573, 0.2936, 0.7468], ["O", 0.9156, 0.5848, 0.9188], ["O", 0.7308, 0.9462, 0.7851], ["Zr", 0.6696, 0.8928, 0.7252], ["O", 0.8882, 0.0967, 0.8352], ["Zr", 0.6677, 0.8915, 0.9073], ["Zr", 0.6164, 0.8485, 0.5639], ["O", 0.1136, 0.1245, 0.4827], ["O", 0.0987, 0.7429, 0.9], ["O", 0.1489, 0.1339, 0.6248], ["Zr", 0.3513, 0.3989, 0.9153], ["O", 0.5693, 0.7053, 0.594], ["O", 0.7824, 0.158, 0.6023], ["Ti", 0.9094, 0.847, 0.5475], ["O", 0.6283, 0.1252, 0.4811], ["O", 0.9467, 0.6181, 0.6381], ["Zr", 0.8029, 0.4361, 0.7535], ["Zr", 0.8444, 0.4156, 0.9036], ["O", 0.1792, 0.0822, 0.7169], ["O", 0.7543, 0.7923, 0.5176], ["O", 0.365, 0.0689, 0.6721], ["Zr", 0.4032, 0.9214, 0.8994], ["Zr", 0.0976, 0.5639, 0.916], ["O", 0.2458, 0.9093, 0.616], ["O", 0.8897, 0.3703, 0.9758], ["O", 0.7809, 0.233, 0.9019], ["O", 0.0092, 0.9208, 0.5869], ["O", 0.398, 0.7712, 0.6609], ["Zr", 0.9201, 0.4435, 0.6619], ["Zr", 0.1708, 0.1904, 0.5618], ["O", 0.7061, 0.5139, 0.8745], ["Zr", 0.3638, 0.0086, 0.733], ["O", 0.5338, 0.5564, 0.6839], ["O", 0.9392, 0.818, 0.9589], ["Ti", 0.2869, 0.9052, 0.5596], ["O", 0.4098, 0.3648, 0.8523], ["O", 0.1044, 0.635, 0.9774], ["Zr", 0.0412, 0.4043, 0.8294], ["Zr", 0.4353, 0.9345, 0.6419], ["O", 0.2645, 0.0527, 0.5453], ["Zr", 0.7583, 0.2146, 0.8271], ["O", 0.9857, 0.4651, 0.5208], ["O", 0.0229, 0.4013, 0.8948], ["O", 0.27, 0.3706, 0.6793], ["O", 0.766, 0.0069, 0.9485], ["O", 0.3899, 0.497, 0.5961], ["O", 0.6174, 0.6263, 0.4835], ["Zr", 0.8803, 0.0689, 0.8999], ["Zr", 0.9184, 0.9418, 0.7976], ["O", 0.0372, 0.9956, 0.8914], ["Zr", 0.6005, 0.1649, 0.9105], ["O", 0.6014, 0.1519, 0.7942], ["O", 0.6043, 0.9585, 0.6192], ["O", 0.2708, 0.6005, 0.6532], ["O", 0.3365, 0.8981, 0.9594], ["Zr", 0.1336, 0.1342, 0.7806], ["O", 0.6101, 0.2956, 0.8525], ["O", 0.6111, 0.7374, 0.7438], ["O", 0.7697, 0.2941, 0.5108], ["O", 0.4342, 0.8904, 0.5759], ["O", 0.256, 0.3268, 0.5884], ["O", 0.926, 0.7909, 0.7566], ["Zr", 0.3046, 0.4482, 0.5413], ["Ti", 0.5894, 0.9957, 0.8174], ["Zr", 0.2774, 0.4251, 0.7468], ["O", 0.7151, 0.4634, 0.9513], ["O", 0.9941, 0.1839, 0.9398], ["O", 0.5507, 0.9152, 0.5089], ["O", 0.5411, 0.0059, 0.9311], ["O", 0.0041, 0.2163, 0.5565], ["O", 0.8595, 0.3637, 0.8395], ["O", 0.9369, 0.0459, 0.662], ["Zr", 0.8513, 0.2759, 0.5651], ["O", 0.7923, 0.8352, 0.6826], ["Zr", 0.2338, 0.721, 0.7006], ["O", 0.8734, 0.4232, 0.5999], ["Zr", 0.0084, 0.5535, 0.5775], ["O", 0.1843, 0.0824, 0.9679], ["O", 0.7364, 0.729, 0.9094], ["Zr", 0.9316, 0.7238, 0.6916], ["Zr", 0.1512, 0.8646, 0.8567], ["Zr", 0.0832, 0.9656, 0.6387], ["O", 0.416, 0.3538, 0.7674], ["O", 0.461, 0.592, 0.8116], ["Zr", 0.5249, 0.5962, 0.7454], ["O", 0.9592, 0.9322, 0.5021], ["O", 0.0797, 0.8145, 0.6737], ["O", 0.038, 0.5772, 0.8471], ["O", 0.4849, 0.9573, 0.7801], ["Ti", 0.2392, 0.4607, 0.6296], ["O", 0.3164, 0.1253, 0.7841], ["O", 0.7334, 0.0637, 0.696], ["O", 0.9593, 0.0795, 0.7544], ["O", 0.1987, 0.491, 0.7992], ["Zr", 0.4458, 0.2216, 0.816], ["O", 0.3391, 0.6003, 0.7374]]}, "definitions": "The barrier for holes is the channel's valence edge less the insulator's, and that for electrons is the insulator's conduction edge less the channel's. By our own rule, the glass's valence edge passes over one filled level for every 20 anions, which in oxides usually puts it 0.2 to 0.7 eV under the highest, and with nitrogen can put it further. Its conduction edge passes over up to as many empty levels that are spread over fewer than ten atoms.", "notes_on_the_results": {"caveats": ["The channel has next to no gap in this calculation, and any that the real one has would lower the barrier for electrons."]}, "run_times": ["r²SCAN and HSE06 on the channel's crystal in our DFT code (8 atoms): 55 s on 16 vCPUs (Intel Xeon).", "melt, quench and vibrations of the glass with PET-MAD, 6 runs (99 atoms): 1,673 to 2,534 s each on 4 vCPUs (AMD EPYC, Intel Xeon).", "r²SCAN relaxation of the glass in our DFT code, 6 runs (99 atoms): 88 to 442 s each on 16 vCPUs (AMD EPYC, Intel Xeon).", "levels of the glass in our DFT code, once with HSE06 and twice with dielectric-dependent PBE0, 6 runs (99 atoms): 208 to 513 s each on 16 vCPUs (AMD EPYC, Intel Xeon).", "melt and quench of the insulator on the channel with PET-MAD, 10 runs (230 atoms): 555 to 1,229 s each on 16 vCPUs (AMD EPYC, Intel Xeon).", "r²SCAN relaxation of the stack in our DFT code, 10 runs (230 atoms): 255 to 760 s each on 16 vCPUs (AMD EPYC, Intel Xeon)."]}